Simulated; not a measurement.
{"step": "Al(CH3)3F* + PtF5* → Al(CH3)2F* + Pt(CH3)F5*", "face": "Pt(111)", "about": "Part of a network of reactions for the thermal atomic layer deposition of Pt on itself. The slab was cut from the crystal at rev-vdW-DF2's lattice (a = 3.954 Å), and is 6.8 Å thick, with its lowest 50% of atoms held. In rev-vdW-DF2's tests of this slab with Cl, CO and an adatom, a finer k-mesh than the energies' moved an energy of adsorption by up to 0.02 eV (1.5%), a wider cell (where the site was the same) by 0.03 eV (1.7%), and more held layers by 0.04 eV (2.7%), where the percentages are of those energies' mean size.", "method": "Plane-wave PAW DFT in our DFT code. rev-vdW-DF2 made the structures and vibrations, from starts that learned potentials proposed, and r²SCAN+rVV10, optB88-vdW and RPBE are single points on those structures. optB88-vdW is close kin to rev-vdW-DF2, so their agreement shows little, and RPBE has no dispersion, so it binds large fragments too weakly. A star marks what is adsorbed. Each fragment is alone in its cell on a clean face, where a film that grows is crowded and rough. Energies are electronic, with no zero-point energy unless they say so. The slab is Pt100, with its lowest 50 atoms held, in a cell of 1.69 nm² by 25 Å, with a dipole correction. Its k-mesh is 2×2 shifted for structures and 2×2 shifted for energies, which are extrapolated from a Gaussian smearing of 0.2 eV. Each energy had a search for lower electronic states. rev-vdW-DF2's also tested for a magnet, and the other methods have spin only where it found one. Wavenumbers are with the slab held still, so by the reduced mass the stretch of a bond to one of its atoms is too low, by up to about half where that atom is much the lighter. Reactants and products are each at their lowest found, and apart, from runs that aren't among those timed here. Atoms count as bonded within 1.22 times the sum of their covalent radii plus 0.1 Å, and hollows of different stacking aren't told apart.", "search": "The learned potential PET-MAD began 18 scans and 40 guesses with the bonds half made, and refined the lowest, which it also tried at 24 other places. Another learned potential climbed from 32 copies of the lowest tops. DFT tried 2 of the lowest paths, and a lower one may exist. Moves between sites and conformers are taken to be faster than the step. One calculator jumped between all these structures, which is the likely cause of any warning on its trajectory's energy.", "known_errors": ["Against 15 barriers of small molecules on Ru, Rh, Ir and NiAl, derived from measurements (three are those of functionals that match molecular beams, one of them RPBE), the mean absolute error was 0.41 eV (46% of the mean size) in rev-vdW-DF2, 0.50 (55%) in r²SCAN+rVV10, 0.35 (39%) in optB88-vdW and 0.16 (18%) in RPBE. On average rev-vdW-DF2 put the 7 from the gas 0.56 eV (77%) too low, the 5 splittings on the surface 0.29 eV (31%) too low and the 3 recombinations 0.28 eV (22%) too high. In rev-vdW-DF2, 29 differences between them of over 0.2 eV (0.87 on average) were 58% off, and 86% had the right sign. So rev-vdW-DF2 missed our pass mark (0.2 eV and 25%, with differences under 50% off and 85% right in sign). RPBE met it. Trends between faces are barely tested. No measured case had a halogen, a precursor or a large ligand, or was on Mo or a silicide.", "In all 26 whole reactions that were checked against tabulated enthalpies (of metal halides, carbonyls and RuO₄), all four methods put the way from the gaseous precursor to the film too far uphill, by a mean 1.6 to 1.9 eV a molecule (47% to 57% of the mean size). Their spread doesn't show this error, and how it's shared among the steps is unknown.", "A random 162 steps were searched again on PET-MAD alone, about three times as hard and from another seed. In rev-vdW-DF2 its top was over 0.1 eV lower (about 14% of a typical barrier) in 24, and that much higher in 11. Only 10 of the lower ones were converged saddles that lead to the products, and those were at most 0.5 eV lower.", "As a test of the program alone, VASP made r²SCAN+rVV10 single points on the same structures for 1099 steps of smaller fragments without spin. Its barriers differed from our DFT code's by a mean 0.004 eV (0.6% of their mean size), and by at most 0.03."], "outcome": "On the lowest proposed path DFT couldn't converge this step's saddle, so the barrier is only an estimate, which may be too high or too low. The top is no stationary point: DFT relaxed it with its reacting coordinates held where PET-MAD's path was highest, and with springs on any other bond within the adsorbate that was about to part. ", "reaction_energy_eV": {"rev-vdW-DF2": -0.73, "r²SCAN+rVV10": -0.6, "optB88-vdW": -0.77, "RPBE": -1.19, "range": "0.59 eV, 72% of their mean size (0.17 eV without RPBE)", "signs": "agree"}, "in_rev-vdW-DF2": {"apart": {"Al(CH3)3F*": "Al to 3 Pt; C to 1 Pt (×3)", "PtF5*": "Pt to 1 Pt; F to 1 Pt (×2)", "Al(CH3)2F*": "Al to 3 Pt; C to 1 Pt (×2)", "Pt(CH3)F5*": "F to 1 Pt (×3)"}, "at_the_top": {"bonds_to_the_slab_Å": {"Al1–Pt(s)": [2.44, 2.44, 2.5], "C2–Pt(s)": [2.17, 2.34], "H4–Pt(s)": [1.97], "C6–Pt(s)": [2.15], "C10–Pt(s)": [2.14], "F18–Pt(s)": [2.16], "F20–Pt(s)": [2.17]}, "own_bonds_Å": {"C2–H4": 1.25, "Al1–C6": 2.37, "Al1–C10": 2.34, "Al1–F14": 1.66, "H4–Pt15": 1.78, "Pt15–F16": 1.92, "Pt15–F17": 1.92, "Pt15–F18": 2.03, "Pt15–F19": 1.95, "Pt15–F20": 2.03}, "bader_charge_e": 0.27, "bader_charges_e": {"Al1": 2.33, "C2": -0.19, "C6": -0.27, "C10": -0.3, "F14": -0.85, "Pt15": 1.66, "F16": -0.53, "F17": -0.53, "F18": -0.56, "F19": -0.49, "F20": -0.56}, "work_function_eV": {"clean": 5.94, "with_it": 6.84}, "d_band_centre_of_the_bonded_atoms_when_clean_eV": -2.17, "largest_move_of_a_slab_atom_Å": 0.31, "wavenumbers_cm-1": "196i 32 34 64 73 84 97 101 106 113 122 151 159 170 171 176 189 197 212 219 220 224 240 286 309 318 381 430 433 436 439 442 529 585 597 691 717 728 775 782 828 863 1062 1211 1226 1234 1335 1360 1368 1412 1429 1662 2880 2891 2952 2972 2983 3004 3018 3079"}}, "notes": ["Whatever has over nine atoms other than H is in a wider cell than the rest. Each energy is taken against its own cell's clean slab."], "notes_on_the_results": {"doubts": ["The minimum just before the top, with the reactants side by side, lies 0.22 eV below them apart, so the barrier from there is that much higher."]}, "run_times": ["a search for a fragment's poses with the learned potential PET-MAD (114 atoms): 1,501 s on 16 vCPUs (Intel Xeon).", "a search for a step's saddles with the learned potential PET-MAD (120 atoms): 3,963 s on 16 vCPUs (AMD EPYC).", "rev-vdW-DF2 search for a saddle and its ends in our DFT code, with the learned potential PET-MAD choosing the steps (120 atoms): 15,009 s on 16 vCPUs (Intel Xeon).", "rev-vdW-DF2 relaxation of a slab in our DFT code (100 atoms): 124 s on 16 vCPUs (Intel Xeon).", "rev-vdW-DF2 single point on a slab in our DFT code, with a search for lower electronic states, 3 runs (100 to 120 atoms): 39 to 1,725 s each on 16 vCPUs (AMD EPYC, Intel Xeon).", "r²SCAN+rVV10 single point on a slab in our DFT code, with a search for lower electronic states, 2 runs (100 to 120 atoms): 258 to 438 s each on 16 vCPUs (AMD EPYC, Intel Xeon).", "optB88-vdW single point on a slab in our DFT code, with a search for lower electronic states, 2 runs (100 to 120 atoms): 83 to 121 s each on 16 vCPUs (AMD EPYC, Intel Xeon).", "RPBE single point on a slab in our DFT code, with a search for lower electronic states, 2 runs (100 to 120 atoms): 157 to 174 s each on 16 vCPUs (Intel Xeon).", "searches for saddles and their ends with a learned potential, and not DFT (120 atoms): 23 s on one shared H100.", "rev-vdW-DF2 force constants of an adsorbate by finite differences in our DFT code, 4 runs (120 atoms): 1,865 to 3,692 s each on 16 vCPUs (Intel Xeon)."]}